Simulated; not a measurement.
{"formula": "AgRuF7", "space_group": "P2_1/c", "property": "a calculation that gave no result", "of": {"calculation": "magnetocrystalline anisotropy", "settings": {"functional": "r2SCAN", "self-consistent": false}}, "method": {"name": "magnetocrystalline anisotropy, for the crystal as relaxed in r²SCAN+rVV10", "program": "dft"}, "notes": ["The remaining notes are on the crystal's structure and ground state.", "A non-collinear magnetic order, of which none was calculated, may be lower.", "Without a U, the gap in r²SCAN+rVV10 of a compound with moments on an open d shell can be several times too narrow.", "r²SCAN+rVV10 can choose the wrong magnetic order, or give one to a crystal that really has none."], "caution": "The crystal's structure or ground state is in some doubt; see the notes after the results.", "structure": {"cell": {"a": 8.362, "b": 5.349, "c": 11.865, "beta": 112.99}, "sites": [["Ag", "4e", 0.1552, 0.1882, 0.2215], ["Ru", "4e", 0.2868, 0.6943, 0.0563], ["F", "4e", 0.0251, 0.6212, 0.7349], ["F", "4e", 0.0486, 0.7438, 0.4973], ["F", "4e", 0.2741, 0.5267, 0.1957], ["F", "4e", 0.2443, 0.1023, 0.4713], ["F", "4e", 0.3238, -0.0036, 0.1491], ["F", "4e", 0.3053, 0.6311, 0.4294], ["F", "4e", 0.4761, 0.1359, 0.3781]], "relaxed_in": "r²SCAN+rVV10", "starting_structure": "a measured one from the Crystallography Open Database"}, "ground_state": {"method": "r²SCAN+rVV10", "program": "dft", "energy_above_hull_meV_per_atom": 0, "magnetic_order": "antiferromagnetic"}, "notes_on_the_results": {"notes": ["The anisotropy is not settled, since the spins' response to spin–orbit coupling comes out unstable. An unstable response may be the method's fault, or the calculated collinear order may be no minimum.", "The remaining notes are on the crystal's structure and ground state.", "Its volume ends 6% smaller than in the measured structure from which it began. The calculation leaves out thermal and zero-point expansion.", "The ground state leaves out spin–orbit coupling, which is strong on Ru, and can change or remove the moments, and with them the order and any gap."]}, "run_times": {"this_calculation": ["r²SCAN single point with force-theorem magnetic anisotropy, stopped by an error, 3 runs (36 atoms, 36 k-points, spin-polarised): 3.1 to 5.2 min each on 16 vCPUs (AMD EPYC), summing to 12 min."]}}